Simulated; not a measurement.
{"formula": "Hf3Pd2ZnAl3", "space_group": "P-62m", "property": "orbital make-up of the electronic states", "method": {"name": "r²SCAN, with Löwdin's projections of the states", "program": "our DFT code", "known_error": "In our tests on 61 crystals, our DFT code and VASP agreed within 0.05 eV on a centre and 1 point on a share nine times in ten, but another choice of orbitals often changes a share by 10 to 60% of itself, and typically moves a centre by 0.1 eV, or by 0.3 for an early metal's d and 0.7 for a metal's p."}, "notes": ["Our DFT code projects the states on free atoms' orbitals, made orthogonal by Löwdin's method, and our own script averages over energy, so counts and shares are approximate.", "A shell's centre is the mean energy of the middle 80% of its filled states, over all its element's atoms, and its marks are the means around their 10% and 90% points. Its count includes its share of the bonds, so a formally empty shell has one too.", "In our tests against measurement (in arXiv:1505.05245 and arXiv:2007.11150), r²SCAN put the d states of Zn and Cd 1.6 to 3.2 eV too high.", "Energies are from the Fermi level, and states are counted down to −12 eV, or −17 for Hf 5d, Zn 3d and Al 3p. A shell may have gaps between its marks, so its centre is a mean and needn't be a level. Weight in a distant band can pull a mark far out, and the centre too.", "Densities of states are of both spins, and are converged to about 5%, except beside narrow peaks and in dips. Those at the Fermi level are averaged over about 0.1 eV, so beside a steep edge they take in its tail.", "The rest of the states lies in shells that aren't named, such as most elements' outer s, or in no orbital, as between the atoms. Most metals' empty p shells aren't projected on, so their neighbours' counts and shares take in part of that weight.", "These states are calculated without spin–orbit coupling, which would split Hf 5d."], "caution": "The crystal's structure or ground state is in some doubt; see the notes after the results.", "structure": {"cell": {"a": 6.949, "c": 3.718}, "sites": [["Hf", "3f", 0.4047, 0, 0], ["Pd", "2d", "1/3", "2/3", 0.5], ["Zn", "1a", 0, 0, 0], ["Al", "3g", 0.7493, 0, 0.5]], "relaxed_in": "r²SCAN", "starting_structure": "a calculated one from the Alexandria database"}, "values": {"filled_shells": {"Hf 5d": {"electrons_per_atom": 3.0, "centre_eV": -2.75, "lower_mark_eV": -5.9, "upper_mark_eV": -0.5}, "Pd 4d": {"electrons_per_atom": 9.1, "centre_eV": -4.43, "lower_mark_eV": -5.4, "upper_mark_eV": -2.8}, "Zn 3d": {"electrons_per_atom": 9.9, "centre_eV": -8.36, "lower_mark_eV": -8.5, "upper_mark_eV": -8.1}, "Al 3p": {"electrons_per_atom": 2.6, "centre_eV": -3.48, "lower_mark_eV": -7.4, "upper_mark_eV": -0.9}}, "states_at_the_fermi_level_per_eV_per_atom": 0.44, "mean_states_per_eV_per_atom_in_ranges_from_the_fermi_level": {"−1.5 to 0 eV": 0.46, "−0.3 to 0 eV": 0.33, "0 to 0.3 eV": 0.74, "0 to 1.5 eV": 0.68}, "shares_at_the_fermi_level_percent": {"Hf 5d": 65, "Al 3p": 13, "Pd 4d": 9, "Zn 3d": 1, "the rest": 13}, "states_at_the_fermi_level_per_eV_per_atom_of_its_element": {"Hf 5d": 0.85, "Pd 4d": 0.17, "Zn 3d": 0.021, "Al 3p": 0.17}}, "ground_state": {"method": "r²SCAN", "program": "our DFT code", "energy_above_hull_meV_per_atom": 90, "magnetic_order": "none"}, "notes_on_the_results": {"notes": ["Within 1.5 eV of the Fermi level the density of states, per eV and atom and averaged over about 0.1 eV, is highest (0.88) at +0.95 eV. Within 1.5 eV of the Fermi level it is lowest (0.31) at −0.20 eV.", "The remaining notes are on the crystal's structure and ground state.", "Started from a learned potential's guess instead, DFT relaxes the crystal into another form, with space group P-62m and 17.17 Å³ per atom, which is 8 meV per atom lower, and which the energy above the hull doesn't count."]}, "run_times": {"this_property": ["Our DFT code, r²SCAN single point with density of states (9 atoms, 360 k-points, 2,178-point k-mesh for the density of states): 24 s on 16 vCPUs (AMD EPYC)."]}}